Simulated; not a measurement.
{"material": "amorphous SiO₂/largely crystalline HfO₂ with an oxide layer of 75% Ba and 25% Ge", "family": "dipole layers between amorphous silica and largely crystalline hafnia", "design": {"dopant": "Ba", "codopant": "Ge", "share": 25}, "added_cations_1e14_per_cm2": {"Ba": 5.44, "Ge": 1.81}, "method": "Learned potentials made this structure. NEP89 quenched the two films, and PET-MAD relaxed them, and then, with every mass set to 25 u, melted the middle of the stack at 5000 K, held it at 3200 K for 4.5 ps, cooled it to 1400 K in 9 ps and then to 100 K, and relaxed it. r²SCAN at 500 eV (PAW, Γ point, dipole correction) then relaxed it for up to 12 steps, towards 0.12 eV/Å. Atoms tagged 0 stayed where the potentials put them, and those tagged 2 moved as one body. The undoped stacks' and crystalline oxides' values were calculated beforehand in the DFT code, with the same PAW files. A threshold shift is the vacuum step of a blank, which is the same stack with a layer of HfO₂, less this stack's.", "check_against_measurements": "This method missed its check: for six elements, differences between mean shifts were 0.32 V off, where 0.25 was allowed and predicting no change gives 0.44. That supports a large change's direction, and not its size. The other quantities are unchecked. No measured shift was compared for Ba. No measured shift was compared for Ge.", "limits": "There is no silicon channel, gate metal or fixed charge, and the layer was put at the interface by hand. The potentials have no explicit long-range electrostatics. PET-MAD's energies favour large dipoles more than r²SCAN's do, so it probably exaggerates differences between layers. The slab's free faces can set its gap. The melt's height is fixed by an assumed volume for each oxide, which the added thickness mostly repeats.", "note": "This is one small glass. Its step scatters from glass to glass by 0.6 to 1.2 V, depending on the layer, so only the mean of many is a prediction. A state's shares are as the DFT code divides it among the atoms, and another division would give other shares.", "zero_of_the_shifts": "The blank only adds HfO₂ to HfO₂, which should shift nothing, yet its vacuum step lies 0.26 ± 0.05 V from that of the stack with no layer, for an unknown cause. So the zero of these shifts is unsure by about that much, and those from the blank were mostly more negative than the measured ones.", "threshold_shift_of_all_cells_V": {"mean": -1.152, "standard_error": 0.093, "cells": 126, "mean_from_the_stack_with_no_layer": -0.889}, "r2SCAN": {"vacuum_step_hafnia_less_silica_eV": -1.721, "slab_gap_eV": 3.529, "highest_filled_state_shares": {"Si": 0.05, "O": 0.94, "Hf": 0.0, "Ba": 0.01, "Ge": 0.0}, "lowest_empty_state_shares": {"Si": 0.0, "O": 0.39, "Hf": 0.6, "Ba": 0.0, "Ge": 0.0}, "threshold_shift_V": 0.317, "largest_force_left_eV_per_angstrom": 0.083, "dopants": {"Ba": {"effective_coordination_number": 5.24, "oxygen_bond_angstrom": 2.695, "share_of_its_oxygens_on_Si": 0.66, "share_of_its_oxygens_on_Hf": 0.38}, "Ge": {"effective_coordination_number": 3.86, "oxygen_bond_angstrom": 1.754, "share_of_its_oxygens_on_Si": 0.29, "share_of_its_oxygens_on_Hf": 0.43}}, "Si_O_Si_bridges": 41, "oxygens_on_one_Si": 13, "O_O_bonds": 0}, "structure_from_the_learned_potentials": {"cell_angstrom": [10.5, 10.5, 30.0], "elements": "Si O Si O O Si Si O Si O O O O Si O Si O O O O Si O Si O O Si Si Si O O O O Si O O Si O O O Si O O O Si O Si O O O O O O O Si Si O O O O O O O Si Si Si O Si O O Si O O O Hf O O O Hf Hf O Hf O O O O O O O O O O Hf O O O Hf O O O Hf O O O O O Hf O O O Hf O Hf O Hf Hf O Hf O O O O O Hf Hf O Hf Hf O O O Hf O Hf Hf O O Hf O O O Hf O Hf Hf Ba O Ba O Ba O O O O O Ge Ge Ba Ba O Ba O O", "tags": "000011000110111111111010000111101010110101001101010011001110000000001100122111212212122122211111112122112221221221221211122211112212211221222111111111111111111111", "positions_angstrom": [[4.75, 7.036, 8.846], [2.42, 5.132, 6.1], [0.911, 1.338, 6.365], [9.968, 1.146, 5.596], [9.465, 10.299, 15.185], [7.56, 6.559, 8.022], [4.015, 5.354, 6.478], [6.361, 6.863, 9.056], [9.177, 10.267, 6.029], [9.942, 0.745, 10.088], [7.008, 1.282, 10.026], [8.077, 5.046, 8.199], [0.304, 2.33, 15.822], [4.394, 10.111, 12.801], [8.076, 7.543, 6.994], [9.802, 0.643, 11.713], [4.142, 7.401, 10.324], [8.244, 0.458, 12.134], [3.492, 9.828, 11.461], [10.264, 8.077, 10.114], [1.862, 4.722, 9.663], [4.184, 5.686, 8.087], [0.205, 8.161, 11.687], [8.884, 2.545, 8.311], [4.571, 6.675, 5.69], [6.017, 2.934, 6.453], [1.333, 4.062, 6.694], [6.942, 1.336, 11.638], [9.901, 7.037, 12.487], [5.67, 0.597, 12.364], [1.847, 7.825, 11.856], [9.097, 10.41, 7.669], [3.323, 4.659, 16.121], [2.568, 8.235, 5.709], [7.167, 2.851, 12.179], [8.727, 3.839, 7.338], [0.021, 9.73, 12.153], [4.544, 0.785, 9.51], [7.56, 3.459, 6.248], [9.994, 5.755, 13.576], [10.188, 4.301, 6.7], [3.423, 0.378, 13.852], [1.618, 2.688, 5.859], [0.97, 7.788, 9.062], [2.137, 8.853, 9.503], [0.925, 3.369, 12.156], [4.386, 8.223, 7.786], [0.716, 3.92, 10.585], [6.209, 0.022, 7.705], [10.395, 2.035, 12.291], [0.701, 8.116, 7.527], [10.209, 9.089, 5.508], [4.804, 8.715, 13.428], [2.994, 8.447, 10.819], [6.171, 10.5, 6.075], [0.667, 1.459, 7.965], [1.394, 6.249, 9.27], [0.633, 4.659, 13.112], [8.284, 2.47, 14.586], [5.818, 1.536, 5.613], [7.659, 10.104, 5.499], [1.819, 3.884, 8.215], [4.148, 8.184, 6.163], [5.887, 1.155, 8.814], [1.2, 8.951, 6.223], [4.926, 4.071, 6.06], [9.696, 1.158, 8.555], [5.078, 9.391, 5.574], [8.63, 4.869, 13.38], [7.61, 3.605, 13.604], [1.77, 10.483, 6.235], [5.759, 2.565, 8.024], [6.414, 2.347, 18.734], [4.301, 2.53, 24.077], [0.301, 9.534, 22.488], [6.779, 4.232, 20.874], [9.015, 9.664, 18.708], [5.459, 9.376, 20.418], [6.967, 7.78, 22.974], [6.808, 7.761, 16.13], [4.304, 6.029, 24.076], [3.158, 0.781, 24.499], [9.575, 4.421, 20.27], [5.6, 7.778, 24.446], [3.624, 9.905, 19.735], [0.303, 6.032, 22.488], [5.552, 9.533, 22.49], [1.896, 4.318, 16.936], [0.348, 4.28, 24.443], [8.077, 2.53, 22.685], [8.079, 6.03, 22.683], [2.792, 4.263, 19.014], [6.75, 7.83, 20.918], [6.271, 9.517, 18.565], [4.161, 4.886, 17.51], [5.942, 6.012, 20.317], [2.779, 0.714, 17.01], [1.625, 4.213, 20.814], [8.408, 4.28, 24.496], [0.282, 5.991, 20.425], [5.549, 2.531, 22.49], [3.159, 7.781, 24.498], [0.97, 2.695, 18.623], [3.62, 8.028, 17.28], [0.298, 2.529, 22.486], [9.553, 2.529, 24.073], [3.157, 4.281, 24.501], [1.223, 0.824, 20.687], [5.599, 4.279, 24.446], [9.556, 9.529, 24.077], [5.689, 0.72, 15.799], [9.552, 6.029, 24.074], [0.351, 0.781, 24.445], [5.444, 2.74, 20.339], [1.716, 4.28, 22.972], [2.829, 9.531, 22.686], [2.384, 0.772, 18.929], [5.552, 6.03, 22.489], [3.589, 2.338, 19.439], [9.674, 7.533, 19.961], [4.404, 4.636, 20.149], [8.41, 0.782, 24.501], [4.303, 9.53, 24.075], [6.966, 0.78, 22.975], [1.57, 7.848, 20.882], [10.324, 9.449, 20.164], [2.669, 7.986, 19.096], [6.594, 6.282, 18.462], [2.826, 2.531, 22.688], [2.83, 6.029, 22.686], [7.714, 0.694, 18.782], [5.599, 0.782, 24.448], [1.716, 0.78, 22.971], [5.618, 7.826, 17.589], [4.522, 7.503, 19.776], [8.078, 9.531, 22.692], [1.718, 7.78, 22.972], [6.372, 0.72, 20.738], [8.409, 7.778, 24.5], [0.35, 7.782, 24.444], [6.965, 4.28, 22.972], [9.51, 4.591, 17.318], [3.938, 1.308, 15.537], [10.416, 2.662, 20.447], [6.862, 3.939, 16.788], [1.237, 9.434, 18.708], [7.156, 9.525, 14.387], [6.289, 4.174, 14.259], [4.168, 4.662, 12.784], [9.082, 1.221, 20.197], [3.259, 5.824, 15.054], [10.325, 6.481, 14.948], [8.477, 1.634, 17.199], [2.379, 2.813, 12.409], [9.291, 1.42, 15.638], [0.305, 3.533, 17.077], [9.192, 7.314, 17.144], [2.491, 1.575, 10.062], [3.84, 3.288, 15.43], [2.406, 8.142, 14.885], [3.237, 4.58, 10.391], [1.757, 6.119, 18.944]]}, "structure_after_r2SCAN": {"cell_angstrom": [10.5, 10.5, 30.0], "elements": "Si O Si O O Si Si O Si O O O O Si O Si O O O O Si O Si O O Si Si Si O O O O Si O O Si O O O Si O O O Si O Si O O O O O O O Si Si O O O O O O O Si Si Si O Si O O Si O O O Hf O O O Hf Hf O Hf O O O O O O O O O O Hf O O O Hf O O O Hf O O O O O Hf O O O Hf O Hf O Hf Hf O Hf O O O O O Hf Hf O Hf Hf O O O Hf O Hf Hf O O Hf O O O Hf O Hf Hf Ba O Ba O Ba O O O O O Ge Ge Ba Ba O Ba O O", "tags": "000011000110111111111010000111101010110101001101010011001110000000001100122111212212122122211111112122112221221221221211122211112212211221222111111111111111111111", "positions_angstrom": [[4.75, 7.036, 8.846], [2.42, 5.132, 6.1], [0.911, 1.338, 6.365], [9.968, 1.146, 5.596], [9.414, 10.304, 15.084], [7.58, 6.565, 8.045], [4.015, 5.354, 6.478], [6.361, 6.863, 9.056], [9.177, 10.267, 6.029], [9.943, 0.743, 10.086], [6.998, 1.287, 10.033], [8.077, 5.046, 8.199], [0.336, 2.229, 15.857], [4.39, 10.071, 12.816], [8.139, 7.571, 7.064], [9.796, 0.644, 11.71], [4.148, 7.413, 10.322], [8.24, 0.438, 12.127], [3.478, 9.83, 11.474], [10.267, 8.084, 10.114], [1.843, 4.719, 9.66], [4.184, 5.686, 8.087], [0.21, 8.169, 11.684], [8.884, 2.545, 8.311], [4.571, 6.675, 5.69], [6.017, 2.934, 6.453], [1.333, 4.062, 6.694], [6.928, 1.308, 11.647], [9.902, 7.052, 12.486], [5.672, 0.541, 12.369], [1.845, 7.822, 11.846], [9.097, 10.41, 7.669], [3.36, 4.57, 16.136], [2.568, 8.235, 5.709], [7.131, 2.814, 12.218], [8.727, 3.839, 7.338], [0.033, 9.738, 12.143], [4.545, 0.768, 9.509], [7.56, 3.459, 6.248], [9.97, 5.75, 13.55], [10.188, 4.301, 6.7], [3.438, 0.328, 13.889], [1.618, 2.688, 5.859], [0.97, 7.788, 9.062], [2.14, 8.848, 9.504], [0.9, 3.364, 12.146], [4.386, 8.223, 7.786], [0.698, 3.914, 10.577], [6.209, 0.022, 7.705], [10.36, 2.044, 12.284], [0.701, 8.116, 7.527], [10.209, 9.089, 5.508], [4.781, 8.649, 13.401], [2.998, 8.45, 10.82], [6.171, 10.5, 6.075], [0.667, 1.459, 7.965], [1.367, 6.24, 9.257], [0.616, 4.658, 13.1], [8.343, 2.558, 14.617], [5.818, 1.536, 5.613], [7.659, 10.104, 5.499], [1.819, 3.884, 8.215], [4.148, 8.184, 6.163], [5.887, 1.155, 8.814], [1.2, 8.951, 6.223], [4.926, 4.071, 6.06], [9.696, 1.158, 8.555], [5.078, 9.391, 5.574], [8.603, 4.886, 13.283], [7.609, 3.618, 13.604], [1.77, 10.483, 6.235], [5.759, 2.565, 8.024], [6.429, 2.317, 18.759], [4.271, 2.526, 24.114], [0.271, 9.53, 22.526], [6.781, 4.224, 20.909], [9.025, 9.618, 18.73], [5.462, 9.373, 20.454], [6.937, 7.776, 23.011], [6.815, 7.727, 16.175], [4.274, 6.025, 24.113], [3.128, 0.777, 24.536], [9.603, 4.396, 20.308], [5.57, 7.775, 24.483], [3.622, 9.884, 19.799], [0.273, 6.028, 22.525], [5.521, 9.529, 22.527], [1.936, 4.236, 16.957], [0.318, 4.276, 24.48], [8.047, 2.526, 22.722], [8.049, 6.026, 22.72], [2.818, 4.239, 19.042], [6.747, 7.831, 20.959], [6.283, 9.507, 18.6], [4.198, 4.818, 17.523], [5.955, 6.006, 20.351], [2.911, 0.642, 17.079], [1.635, 4.194, 20.849], [8.377, 4.276, 24.533], [0.299, 5.971, 20.461], [5.518, 2.527, 22.527], [3.129, 7.777, 24.535], [0.996, 2.63, 18.65], [3.63, 7.981, 17.313], [0.268, 2.525, 22.523], [9.523, 2.525, 24.11], [3.127, 4.277, 24.538], [1.236, 0.806, 20.738], [5.569, 4.275, 24.483], [9.525, 9.525, 24.114], [5.776, 0.608, 15.744], [9.522, 6.025, 24.111], [0.321, 0.777, 24.482], [5.467, 2.724, 20.364], [1.686, 4.276, 23.01], [2.799, 9.527, 22.723], [2.406, 0.754, 18.962], [5.521, 6.026, 22.526], [3.606, 2.315, 19.503], [9.698, 7.514, 20.008], [4.427, 4.634, 20.149], [8.379, 0.778, 24.538], [4.273, 9.527, 24.112], [6.936, 0.776, 23.012], [1.582, 7.836, 20.917], [10.335, 9.443, 20.191], [2.682, 7.974, 19.128], [6.629, 6.267, 18.505], [2.796, 2.527, 22.725], [2.8, 6.025, 22.723], [7.735, 0.655, 18.787], [5.569, 0.778, 24.485], [1.686, 0.776, 23.008], [5.633, 7.804, 17.632], [4.542, 7.498, 19.8], [8.048, 9.527, 22.73], [1.688, 7.776, 23.009], [6.392, 0.711, 20.779], [8.379, 7.774, 24.537], [0.32, 7.778, 24.482], [6.935, 4.276, 23.009], [9.56, 4.523, 17.334], [4.024, 1.221, 15.57], [10.434, 2.634, 20.477], [6.897, 3.91, 16.804], [1.25, 9.425, 18.732], [7.202, 9.337, 14.292], [6.306, 4.196, 14.288], [4.172, 4.557, 12.802], [9.106, 1.189, 20.206], [3.275, 5.727, 15.059], [10.27, 6.446, 14.947], [8.498, 1.579, 17.197], [2.347, 2.786, 12.402], [9.278, 1.399, 15.612], [0.344, 3.45, 17.091], [9.196, 7.217, 17.22], [2.484, 1.571, 10.064], [3.898, 3.2, 15.452], [2.453, 8.053, 14.886], [3.213, 4.583, 10.402], [1.776, 6.096, 18.978]]}, "run_times": ["melt and quench of 2 cells with the learned potential PET-MAD, 64 runs (162 atoms): 2,371 to 5,927 s each on 4 vCPUs (AMD EPYC, Intel Xeon).", "r²SCAN relaxation, 126 runs (162 atoms): 121 to 983 s each on 16 vCPUs (AMD EPYC, Intel Xeon).", "HSE06 single point, 4 runs (162 atoms): 377 to 1,024 s each on 16 vCPUs (AMD EPYC, Intel Xeon).", "r²SCAN relaxation (162 atoms): 635 s on 16 vCPUs (AMD EPYC)."]}